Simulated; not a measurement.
{"formula": "Y2Fe3Ir", "space_group": "P6_3/mmc", "property": "orbital make-up of the electronic states", "method": {"name": "r²SCAN, with Löwdin's projections of the states", "program": "our DFT code", "known_error": "In our tests on 61 crystals, our DFT code and VASP agreed within 0.05 eV on a centre and 1 point on a share nine times in ten, but another choice of orbitals often changes a share by 10 to 60% of itself, and typically moves a centre by 0.1 eV, or by 0.3 for an early metal's d and 0.7 for a metal's p."}, "notes": ["Our DFT code projects the states on free atoms' orbitals, made orthogonal by Löwdin's method, and our own script averages over energy, so counts and shares are approximate.", "A shell's centre is the mean energy of the middle 80% of its filled states, over all its element's atoms, and its marks are the means around their 10% and 90% points. Its count includes its share of the bonds, so a formally empty shell has one too.", "Energies are from the Fermi level, and states are counted down to −12 eV, or −17 for Y 4d. A shell may have gaps between its marks, so its centre is a mean and needn't be a level. Weight in a distant band can pull a mark far out, and the centre too.", "Densities of states are of both spins, and are converged to about 5%, except beside narrow peaks and in dips. Those at the Fermi level are averaged over about 0.1 eV, so beside a steep edge they take in its tail.", "The rest of the states lies in shells that aren't named, such as most elements' outer s, or in no orbital, as between the atoms. Most metals' empty p shells aren't projected on, so their neighbours' counts and shares take in part of that weight.", "The d shell of Y is wide enough to take in part of the neighbours' states, so its weight in the filled states and at the Fermi level can be too high.", "These states are calculated without spin–orbit coupling, which would split Ir 5d.", "The remaining notes are on the crystal's structure and ground state.", "r²SCAN puts the magnetic metals Cr, Fe and Co too low in energy beside many of their compounds, so one that has been made can seem unstable, most of all where that element is among its competing phases.", "r²SCAN can give a metal moments that are too large, or that the real one lacks, and can choose the wrong order."], "structure": {"cell": {"a": 5.198, "c": 8.809}, "sites": [["Y", "4f", "1/3", "2/3", 0.0629], ["Fe", "6h", 0.834, 0.668, 0.25], ["Ir", "2a", 0, 0, 0]], "relaxed_in": "r²SCAN", "starting_structure": "a guess, made by putting other elements into a structure that a learned potential had relaxed, and scaling its cell"}, "values": {"filled_shells": {"Y 4d": {"electrons_per_atom": 2.3, "centre_eV": -2.2, "lower_mark_eV": -4.5, "upper_mark_eV": -0.5}, "Fe 3d": {"electrons_per_atom": 6.7, "centre_eV": -2.6, "lower_mark_eV": -4.2, "upper_mark_eV": -0.7}, "Ir 5d": {"electrons_per_atom": 8.1, "centre_eV": -2.93, "lower_mark_eV": -4.4, "upper_mark_eV": -1.3}}, "states_at_the_fermi_level_per_eV_per_atom": 0.55, "mean_states_per_eV_per_atom_in_ranges_from_the_fermi_level": {"−1.5 to 0 eV": 1.07, "−0.3 to 0 eV": 0.58, "0 to 0.3 eV": 0.59, "0 to 1.5 eV": 0.81}, "shares_at_the_fermi_level_percent": {"Fe 3d": 47, "Y 4d": 27, "Ir 5d": 7, "the rest": 19}, "states_at_the_fermi_level_per_eV_per_atom_of_its_element": {"Y 4d": 0.44, "Fe 3d": 0.51, "Ir 5d": 0.24}}, "ground_state": {"method": "r²SCAN", "program": "our DFT code", "energy_above_hull_meV_per_atom": 99, "magnetic_order": "ferromagnetic"}, "notes_on_the_results": {"notes": ["Within 1.5 eV of the Fermi level the density of states, per eV and atom and averaged over about 0.1 eV, is highest (1.51) at −0.85 eV. It stays above half of that from −2.03 to −0.33 eV, which reaches beyond those 1.5 eV. Within 1.5 eV of the Fermi level it is lowest (0.54) at −0.05 eV."]}, "run_times": {"this_property": ["Our DFT code, r²SCAN single point with density of states (12 atoms, 256 k-points, 1,800-point k-mesh for the density of states, spin-polarised): 64 s on 16 vCPUs (Intel Xeon)."]}}